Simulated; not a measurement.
{"formula": "V2Pd8In", "space_group": "C2/m", "property": "relaxed structure and formation energy", "method": {"name": "r²SCAN", "program": "dft", "known_error": "On magnetic metals in our tests, it missed measured formation enthalpies by 0.08 eV per atom and volumes by 2% on average. Its competing phases and elements may have used any of our builds. Put on one zero, their energies agreed within 0.13 meV per atom in nine of ten, but about one magnetic run in fifty ended in another state."}, "notes": ["A learned potential took the relaxation's first steps, and DFT finished it. No distortion of lower symmetry was looked for, except any that an order of spins or orbitals brings, so the crystal may be unstable against one.", "The hull is built from a list of measured and predicted phases of these elements, in the same method. Most of those were relaxed by a learned potential and then loosely by DFT, which in a few left the potential's cell as it was.", "In our tests the cohesive energies of 22 transition metals missed by 0.4 eV per atom on average, and a compound carries its elements' errors in proportion.", "The states at the Fermi level are averaged over about 0.1 eV.", "A label such as Pd1 counts that element's sites, in the structure's order.", "The formation energy is relative to bcc V, fcc Pd (ferromagnetic in r²SCAN, unlike the real metal; the moments lower that metal by about 10 meV per Pd atom) and tetragonal In.", "Our list of phases has no other structure of this formula, so none was compared.", "A non-collinear magnetic order, of which none was calculated, may be lower.", "r²SCAN can give a metal moments that are too large, or that the real one lacks, and can choose the wrong order."], "values": {"formation_energy_eV_per_atom": -0.332, "energy_above_hull_meV_per_atom": 46, "cohesive_energy_eV_per_atom": 4.38, "band_gap_eV": 0.0, "states_at_fermi_level_per_eV_per_atom": 0.73, "unenhanced_sommerfeld_coefficient_mJ_per_K2_per_mol_of_atoms": 1.73, "density_g_per_cm3": 10.65, "volume_Å3_per_atom": 15.14, "magnetic_order": "antiferromagnetic", "kind_of_order_is_decided_in_this_method": true, "net_moment_μB_per_formula_unit": 0.0, "dimensions_of_bonding": 3, "is_polar": false, "nearest_neighbours_Å": {"V–Pd": 2.68, "Pd–In": 2.75}, "neighbours": {"V": "10 Pd at 2.68 to 2.76 Å and 2 V at 2.89 Å [cuboctahedron]", "Pd1": "3 V (2 at 2.70 and 1 at 2.74 Å), 8 Pd at 2.74 to 2.93 Å and 1 In at 2.86 Å [cuboctahedron]", "Pd2": "3 V (1 at 2.68 and 2 at 2.76 Å), 8 Pd (1 at 2.70, 3 at 2.75 and 4 at 2.79 Å) and 1 In at 2.75 Å [cuboctahedron]", "Pd3": "3 V at 2.68 Å, 7 Pd at 2.70 to 2.93 Å and 2 In at 2.90 Å [cuboctahedron]", "Pd4": "1 V at 2.69 Å, 9 Pd at 2.78 to 2.93 Å and 2 In at 2.79 Å [cuboctahedron]", "In": "12 Pd at 2.75 to 2.90 Å [cuboctahedron]"}, "shortest_distances_of_other_pairs_Å": {"V–In": 3.92, "In–In": 3.95}, "lowest_mixture_of_other_formulas": [{"formula": "VPd6In", "space_group": "P4/mmm", "share_of_atoms": 0.727, "formation_energy_eV_per_atom": -0.402, "structure_is_from": "Alexandria"}, {"formula": "VPd2", "space_group": "Immm", "share_of_atoms": 0.273, "formation_energy_eV_per_atom": -0.314, "structure_is_from": "the Materials Project"}], "energy_above_that_mixture_meV_per_atom": 46}, "structure": {"cell": {"a": 14.089, "b": 3.947, "c": 6.202, "beta": 105.06}, "sites": [["V", "4i", 0.2749, 0, 0.3534], ["Pd", "4i", 0.0988, 0, 0.4645], ["Pd", "4i", 0.1826, 0, 0.9172], ["Pd", "4i", 0.3537, 0, 0.7965], ["Pd", "4i", 0.4535, 0, 0.2734], ["In", "2a", 0, 0, 0]], "relaxed_in": "r²SCAN", "before_relaxation": {"source": "a calculated one from the Alexandria database", "space_group": "C2/m", "cell": {"a": 14.143, "b": 3.968, "c": 6.268, "beta": 105.28}, "sites": [["V", "4i", 0.2749, 0, 0.3515], ["Pd", "4i", 0.1009, 0, 0.4669], ["Pd", "4i", 0.183, 0, 0.9178], ["Pd", "4i", 0.3518, 0, 0.7912], ["Pd", "4i", 0.4532, 0, 0.2738], ["In", "2a", 0, 0, 0]]}}, "run_times": {"relaxation_and_ground_state": ["The learned potential PET-OMat, first guess at the structure, which DFT may not use (11 atoms): 9 s on 4 vCPUs (Intel Xeon).", "r²SCAN single point, 2 runs (11 atoms): 14 s (200 k-points, light settings) and 34 s (72 k-points, spin-polarised) on 4 vCPUs (AMD EPYC).", "r²SCAN single point, 20 runs (spin-polarised): from 6 s (11 atoms, 200 k-points, light settings) to 2.2 min (22 atoms, 320 k-points) on 16 vCPUs, summing to 9.9 min.", "r²SCAN relaxation, 2 runs (spin-polarised): 20 s (11 atoms, 240 k-points, 5 steps) and 65 s (22 atoms, 5×5×5 k-mesh, 4 steps) on 16 vCPUs (AMD EPYC).", "r²SCAN single point with band energies, 2 runs (22 atoms, 320 k-points, spin-polarised): 4.6 min (bands at 211 k-points) and 5.1 min (bands at 210 k-points) on 16 vCPUs.", "Together these used 5.7 vCPU-hours."]}}